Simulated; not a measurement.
{"formula": "Ga4GeSe7", "space_group": "Pc", "property": "spin–orbit splittings at the band edges", "method": {"name": "r²SCAN with spin–orbit coupling", "program": "dft", "known_error": "In our tests on 11 semiconductors with no atom heavier than tellurium, r²SCAN's split-off energies were typically 5% under the measured ones (in Carrier and Wei, arXiv:cond-mat/0403409), while its gaps are usually too narrow, and its spin splittings have had only one test against measurement (Sakano et al., arXiv:1205.3005)."}, "notes": ["The bands, and so the gap, were made self-consistent with spin–orbit coupling, with no atom moved.", "Coordinates of k are in the reciprocal axes of the conventional cell.", "The remaining notes are on the crystal's structure and ground state.", "The gap in r²SCAN+rVV10 is typically 20 to 30% too narrow, by our tests."], "values": {"r²SCAN_gap_without_the_coupling_eV": 2.12, "r²SCAN_gap_with_the_coupling_eV": 2.07, "valence_top_at": "near k = (0, 0.02, 0)", "conduction_bottom_at": "Γ", "valence_spin_splitting_meV": 10, "valence_spin_splitting_coefficient_α_eV_Å": 0.26, "conduction_spin_splitting_meV": 0, "conduction_spin_splitting_coefficient_α_eV_Å": 0.13}, "structure": {"cell": {"a": 7.518, "b": 6.708, "c": 13.027, "beta": 107.5}, "sites": [["Ga", "2a", 0, 0.0736, 0], ["Ga", "2a", 0.2557, 0.4226, 0.5081], ["Ga", "2a", 0.38, 0.2469, 0.2457], ["Ga", "2a", 0.5134, 0.0813, 0.0045], ["Ge", "2a", 0.8699, 0.3191, 0.2174], ["Se", "2a", 0.0972, 0.0465, 0.1953], ["Se", "2a", 0.2155, 0.2486, 0.9241], ["Se", "2a", 0.3642, 0.4154, 0.6967], ["Se", "2a", 0.4953, 0.2623, 0.4432], ["Se", "2a", 0.6185, 0.0487, 0.1997], ["Se", "2a", 0.7314, 0.2763, 0.9518], ["Se", "2a", 0.958, 0.2637, 0.4303]], "relaxed_in": "r²SCAN+rVV10", "starting_structure": "a guess, made by putting other elements into another crystal's structure, and relaxing or resizing it with learned potentials"}, "ground_state": {"method": "r²SCAN+rVV10", "program": "dft", "energy_above_hull_meV_per_atom": 15, "magnetic_order": "none"}, "notes_on_the_results": {"notes": ["Without the coupling, neither edge is a threefold level that lies clear of the other bands, so no split-off energy is given.", "Spins at the valence edge: the band's two branches lie 10.0 meV apart. The edge lies 0.019 Å⁻¹ from Γ, where time reversal makes them meet, and 1.8 meV higher than the band there. Near Γ they part by 2αk, with a linear coefficient α of 0.26 eV Å along [0 1 0] and next to nothing across it. The spins keep mostly to one axis, along [3 0 2]. Their component along it makes up 99% of their squared length, with each direction of k weighted by its splitting squared. Rashba's pattern makes up 58% of the spins' squared length, with the same weights.", "Spins at the conduction edge: the band's two branches lie within 1 meV of each other. Near Γ they part by 2αk, with a linear coefficient α of 0.13 eV Å roughly along [1 0 0], 0.06 along [0 1 0], and next to nothing at right angles to both. The spins circle round the point at right angles to k, in Rashba's pattern. Their component along any one axis makes up at most 83% of their squared length, with each direction of k weighted by its splitting squared. Rashba's pattern makes up 86% of the spins' squared length, with the same weights."]}, "run_times": {"this_property": ["r²SCAN single point (24 atoms, 18 k-points): 34 s on 4 vCPUs (Intel Xeon).", "r²SCAN single point (24 atoms, 72 k-points): 29 s on 16 vCPUs (AMD EPYC).", "r²SCAN single point with band energies, 2 runs (24 atoms, 18 k-points): 16 s (bands at 16 k-points) and 49 s (bands at 69 k-points) on 16 vCPUs (AMD EPYC).", "r²SCAN+SOC single point with band energies (24 atoms, 18 k-points, with a search for the band edges over many further k-points): 4.5 min on 16 vCPUs (AMD EPYC).", "Together these used 99 vCPU-minutes."]}}